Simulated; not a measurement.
{"formula": "ScNb2Ga2", "space_group": "P4/mbm", "property": "relaxed structure and formation energy", "method": {"name": "r²SCAN", "program": "dft", "known_error": "On alloys and other crystals with few anions or none in our tests, it missed measured formation enthalpies by 0.05 eV per atom and volumes by 1.5% on average. Its competing phases and elements may have used any of our builds. Put on one zero, their energies agreed within 0.13 meV per atom in nine of ten, but about one magnetic run in fifty ended in another state."}, "notes": ["A learned potential took the relaxation's first steps, and DFT finished it. No distortion of lower symmetry was looked for, except any that an order of spins or orbitals brings, so the crystal may be unstable against one.", "The hull is built from a list of measured and predicted phases of these elements, in the same method. Most of those were relaxed by a learned potential and then loosely by DFT, which in a few left the potential's cell as it was.", "In our tests the cohesive energies of 22 transition metals missed by 0.4 eV per atom on average, and a compound carries its elements' errors in proportion.", "The states at the Fermi level are averaged over about 0.1 eV.", "The formation energy is relative to hcp Sc (ferromagnetic in r²SCAN, unlike the real metal; the moments lower that metal by about 40 meV per Sc atom), bcc Nb and α-Ga.", "Our list of phases has no other structure of this formula, so none was compared."], "caution": "Some of these results are doubtful; see the notes after them.", "structure": {"cell": {"a": 7.09, "c": 3.506}, "sites": [["Sc", "2a", 0, 0, 0], ["Nb", "4h", 0.1717, 0.6717, 0.5], ["Ga", "4g", 0.3742, 0.8742, 0]], "relaxed_in": "r²SCAN", "before_relaxation": {"source": "a calculated one from the Alexandria database", "space_group": "P4/mbm", "cell": {"a": 7.13, "c": 3.517}, "sites": [["Sc", "2a", 0, 0, 0], ["Nb", "4h", 0.1724, 0.6724, 0.5], ["Ga", "4g", 0.3741, 0.8741, 0]]}}, "values": {"formation_energy_eV_per_atom": -0.4, "energy_above_hull_meV_per_atom": 113, "cohesive_energy_eV_per_atom": 4.91, "band_gap_eV": 0.0, "states_at_fermi_level_per_eV_per_atom": 0.66, "unenhanced_sommerfeld_coefficient_mJ_per_K2_per_mol_of_atoms": 1.56, "density_g_per_cm3": 6.98, "volume_Å3_per_atom": 17.63, "magnetic_order": "ferromagnetic", "kind_of_order_is_decided_in_this_method": true, "net_moment_μB_per_formula_unit": 0.79, "dimensions_of_bonding": 3, "is_polar": false, "nearest_neighbours_Å": {"Ga–Ga": 2.52, "Nb–Ga": 2.68, "Sc–Ga": 2.8}, "neighbours": {"Sc": "4 Ga at 2.80 Å, 8 Nb at 3.16 Å and 2 Sc at 3.51 Å", "Nb": "6 Ga (2 at 2.68 and 4 at 2.76 Å), 4 Sc at 3.16 Å and 3 Nb (1 at 3.44 and 2 at 3.51 Å)", "Ga": "1 Ga at 2.52 Å, 6 Nb (2 at 2.68 and 4 at 2.76 Å) and 2 Sc at 2.80 Å"}, "lowest_mixture_of_other_formulas": [{"formula": "Nb3Ga2", "space_group": "P4/mbm", "share_of_atoms": 0.667, "formation_energy_eV_per_atom": -0.449, "structure_is_from": "the Materials Project"}, {"formula": "Sc3Ga2", "space_group": "I4/mcm", "share_of_atoms": 0.333, "formation_energy_eV_per_atom": -0.643, "structure_is_from": "the Materials Project"}], "energy_above_that_mixture_meV_per_atom": 113}, "notes_on_the_results": {"notes": ["DFT often gives a metal weak moments that the real one lacks, so this one's may not be real."]}, "run_times": {"relaxation_and_ground_state": ["The learned potential PET-MAD, first guess at the structure, which DFT may not use (10 atoms): 26 s on 4 vCPUs (AMD EPYC).", "r²SCAN single point, 9 runs: from 10 s (10 atoms, 180 k-points, light settings) to 1.9 min (20 atoms, 96 k-points, spin-polarised, light settings) on 4 vCPUs (Intel Xeon), summing to 5.7 min.", "r²SCAN single point, 3 runs (spin-polarised): from 18 s (10 atoms, 504 k-points) to 26 s (20 atoms, 90 k-points, light settings) on 16 vCPUs, summing to 65 s.", "r²SCAN relaxation (10 atoms, 216 k-points, spin-polarised, 5 steps): 9 s on 16 vCPUs (AMD EPYC).", "r²SCAN single point with band energies (10 atoms, 504 k-points, bands at 148 k-points, spin-polarised): 22 s on 16 vCPUs (AMD EPYC).", "Together these used 50 vCPU-minutes."]}}